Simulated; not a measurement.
{"formula": "Tl2S5", "space_group": "P2_12_12_1", "property": "band gap under pressure", "method": {"name": "r²SCAN+rVV10, from cells of slightly less and more volume with the shape and atoms relaxed, at 0 K", "program": "dft", "known_error": "In our tests of r²SCAN on nine mostly stiff crystals without moments, the gap's dE/d ln V was on average 1.0 eV from the measured one and its dE/dP 7 meV per GPa, though a soft crystal's error per GPa can be many times that."}, "notes": ["The slopes leave out spin–orbit coupling, which can change them.", "The remaining notes are on the crystal's structure and ground state.", "The gap in r²SCAN+rVV10 is typically 20 to 30% too narrow, by our tests."], "caution": "Some of these results are doubtful; see the notes after them.", "values": {"gap_slope_with_pressure_meV_per_GPa": -50.5, "gap_slope_with_log_volume_eV": 0.99, "least_direct_gap_slope_with_log_volume_eV": 0.84, "hydrostatic_bulk_modulus_GPa": 19.7}, "structure": {"cell": {"a": 6.53, "b": 6.656, "c": 16.552}, "sites": [["Tl", "4a", 0.075, 0.2047, 0.3516], ["Tl", "4a", 0.1635, 0.4018, 0.9684], ["S", "4a", 0.0683, 0.7473, 0.327], ["S", "4a", 0.0745, 0.6211, 0.6997], ["S", "4a", 0.082, 0.3687, 0.6247], ["S", "4a", 0.0759, 0.9339, 0.9792], ["S", "4a", 0.2692, 0.8312, 0.6493]], "relaxed_in": "r²SCAN+rVV10", "starting_structure": "a measured one from the Crystallography Open Database"}, "ground_state": {"method": "r²SCAN+rVV10", "program": "dft", "energy_above_hull_meV_per_atom": 0, "band_gap_eV": 1.82, "band_gap_with_spin_orbit_eV": 1.73, "magnetic_order": "none"}, "notes_on_the_results": {"notes": ["With 2% less and more volume (steps of 0.02 in ln V), and the shape and atoms relaxed, the pressure changes by +0.42 and −0.37 GPa, which is a bulk modulus of 19.7 GPa. Each 1% of volume changes a by 0.39%, b by 0.34% and c by 0.27%.", "The r²SCAN+rVV10 gap changes by −21 meV when squeezed and by +19 meV when stretched, so dE/d ln V is 0.99 eV and dE/dP is −50.5 meV per GPa.", "The least direct gap changes by −17 meV when squeezed and by +17 meV when stretched, so its dE/d ln V is 0.84 eV and its dE/dP is −42.8 meV per GPa.", "A slope of under 1 eV in the volume is within the method's error, so even its sign is unsure."]}, "run_times": {"this_property": ["r²SCAN+rVV10 relaxation in a fixed cell, 8 runs (28 atoms, 60 k-points): from 19 s (1 step) to 72 s (7 steps) on 16 vCPUs (AMD EPYC), summing to 5.8 min.", "r²SCAN+rVV10 single point with band energies, 3 runs (28 atoms, 18 k-points): from 22 s (bands at 31 k-points) to 25 s (bands at 38 k-points) on 16 vCPUs (AMD EPYC), summing to 70 s.", "Together these used 1.9 vCPU-hours."]}}